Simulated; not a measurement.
{"formula": "LaMg2Zn", "space_group": "Cmcm", "property": "orbital make-up of the electronic states", "method": {"name": "r²SCAN, with Löwdin's projections of the states", "program": "our DFT code", "known_error": "In our tests on 61 crystals, our DFT code and VASP agreed within 0.05 eV on a centre and 1 point on a share nine times in ten, but another choice of orbitals often changes a share by 10 to 60% of itself, and typically moves a centre by 0.1 eV, or by 0.3 for an early metal's d and 0.7 for a metal's p."}, "notes": ["Our DFT code projects the states on free atoms' orbitals, made orthogonal by Löwdin's method, and our own script averages over energy, so counts and shares are approximate.", "A shell's centre is the mean energy of the middle 80% of its filled states, over all its element's atoms, and its marks are the means around their 10% and 90% points. Its count includes its share of the bonds, so a formally empty shell has one too.", "In our tests against measurement (in arXiv:1505.05245 and arXiv:2007.11150), r²SCAN put the d states of Zn and Cd 1.6 to 3.2 eV too high.", "Energies are from the Fermi level, and states are counted down to −12 eV, or −17 for La 5d and Zn 3d. A shell may have gaps between its marks, so its centre is a mean and needn't be a level. Weight in a distant band can pull a mark far out, and the centre too.", "Densities of states are of both spins, and are converged to about 5%, except beside narrow peaks and in dips. Those at the Fermi level are averaged over about 0.1 eV, so beside a steep edge they take in its tail.", "The d shell of La is wide enough to take in part of the neighbours' states, so its weight in the filled states and at the Fermi level can be too high.", "The f shell of La is empty in the free atom, so its count is mixed in from other states, and its weight in the filled states and at the Fermi level depends much on the projection."], "caution": "Some of these results are doubtful; see the notes after them.", "structure": {"cell": {"a": 4.66, "b": 10.826, "c": 7.846}, "sites": [["La", "4c", 0, 0.0638, 0.25], ["Mg", "8f", 0, 0.3533, 0.0558], ["Zn", "4c", 0, 0.7745, 0.25]], "relaxed_in": "r²SCAN", "starting_structure": "a calculated one from the Alexandria database"}, "values": {"filled_shells": {"La 5d": {"electrons_per_atom": 2.9, "centre_eV": -1.46, "lower_mark_eV": -4.0, "upper_mark_eV": -0.2}, "La 4f": {"electrons_per_atom": 0.1, "centre_eV": -0.92, "lower_mark_eV": -2.9, "upper_mark_eV": -0.1}, "Zn 3d": {"electrons_per_atom": 10.0, "centre_eV": -7.3, "lower_mark_eV": -7.4, "upper_mark_eV": -7.3}}, "states_at_the_fermi_level_per_eV_per_atom": 0.69, "mean_states_per_eV_per_atom_in_ranges_from_the_fermi_level": {"−1.5 to 0 eV": 0.61, "−0.3 to 0 eV": 0.72, "0 to 0.3 eV": 0.63, "0 to 1.5 eV": 0.8}, "shares_at_the_fermi_level_percent": {"La 5d": 52, "La 4f": 4, "the rest": 43}, "states_at_the_fermi_level_per_eV_per_atom_of_its_element": {"La 5d": 1.46, "La 4f": 0.11, "Zn 3d": 0.007}}, "ground_state": {"method": "r²SCAN", "program": "our DFT code", "energy_above_hull_meV_per_atom": 37, "magnetic_order": "none"}, "notes_on_the_results": {"notes": ["Within 1.5 eV of the Fermi level the density of states, per eV and atom and averaged over about 0.1 eV, is highest (1.23) at +0.80 eV. It stays above half of that from +0.58 to +1.48 eV. Within 1.5 eV of the Fermi level it is lowest (0.29) at +0.40 eV.", "The rest of the states lies in shells that aren't named, such as most elements' outer s, or in no orbital, as between the atoms. At the Fermi level it is so large that the named shells are a poor description. Most metals' empty p shells aren't projected on, so their neighbours' counts and shares take in part of that weight.", "The remaining notes are on the crystal's structure and ground state.", "Another structure of this formula, one from Alexandria in space group F-43m, lies 5 meV per atom below the crystal."]}, "run_times": {"this_property": ["Our DFT code, r²SCAN single point with density of states (8 atoms, 320 k-points, 2,025-point k-mesh for the density of states): 25 s on 16 vCPUs (AMD EPYC)."]}}